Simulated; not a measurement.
{"formula": "Y7PtS5", "space_group": "Cmcm", "property": "relaxed structure and formation energy", "method": {"name": "r²SCAN", "program": "dft", "known_error": "On compounds other than oxides and halides in our tests, it missed measured formation enthalpies by 0.06 eV per atom and volumes by 1.6% on average. Its competing phases and elements may have used any of our builds. Put on one zero, their energies agreed within 0.13 meV per atom in nine of ten, but about one magnetic run in fifty ended in another state."}, "notes": ["A learned potential took the relaxation's first steps, and DFT finished it. No distortion of lower symmetry was looked for, except any that an order of spins or orbitals brings, so the crystal may be unstable against one.", "The values with spin–orbit coupling rest on a further run, with no atom moved. All the others leave it out.", "The hull is built from a list of measured and predicted phases of these elements, in the same method. Most of those were relaxed by a learned potential and then loosely by DFT, which in a few left the potential's cell as it was.", "In our tests the cohesive energies of 22 transition metals missed by 0.4 eV per atom on average, and a compound carries its elements' errors in proportion.", "The states at the Fermi level are averaged over about 0.1 eV.", "A label such as Y1 counts that element's sites, in the structure's order.", "The formation energy is relative to hcp Y (ferromagnetic in r²SCAN, unlike the real metal; the moments lower that metal by about 40 meV per Y atom), fcc Pt and orthorhombic S₈.", "Our list of phases has no other structure of this formula, so none was compared."], "values": {"formation_energy_eV_per_atom": -1.984, "energy_above_hull_meV_per_atom": 2, "cohesive_energy_eV_per_atom": 5.78, "band_gap_eV": 0.0, "states_at_fermi_level_per_eV_per_atom": 0.44, "unenhanced_sommerfeld_coefficient_mJ_per_K2_per_mol_of_atoms": 1.04, "density_g_per_cm3": 5.54, "volume_Å3_per_atom": 22.54, "magnetic_order": "none", "formation_energy_with_spin_orbit_eV_per_atom": -1.981, "band_gap_with_spin_orbit_eV": 0.0, "states_at_fermi_level_with_spin_orbit_per_eV_per_atom": 0.44, "dimensions_of_bonding": 3, "is_polar": false, "nearest_neighbours_Å": {"Y–S": 2.71, "Y–Pt": 2.85}, "neighbours": {"Y1": "2 S at 2.79 Å and 2 Pt at 2.85 Å", "Y2": "5 S (2 at 2.74, 2 at 2.76 and 1 at 2.85 Å) and 1 Pt at 3.57 Å [YS₅ square pyramid]", "Y3": "3 S (1 at 2.75 and 2 at 2.81 Å), 2 Pt at 2.92 Å and 1 Y at 3.38 Å", "Y4": "6 S (1 at 2.71, 2 at 2.74 and 3 at 2.76 Å) [YS₆ octahedron]", "Pt": "8 Y (2 at 2.85, 4 at 2.92 and 2 at 3.57 Å)", "S1 and S3": "6 Y at 2.71 to 2.85 Å", "S2": "6 Y (2 at 2.74, 1 at 2.75 and 3 at 2.76 Å)"}, "shortest_distances_of_other_pairs_Å": {"Pt–Pt": 3.86}, "lowest_mixture_of_other_formulas": [{"formula": "Y6PtS4", "space_group": "Cmcm", "share_of_atoms": 0.846, "formation_energy_eV_per_atom": -1.935, "structure_is_by_analogy": true}, {"formula": "YS", "space_group": "Fm-3m", "share_of_atoms": 0.154, "formation_energy_eV_per_atom": -2.264, "structure_is_from": "the Materials Project"}], "energy_above_that_mixture_meV_per_atom": 2}, "structure": {"cell": {"a": 3.859, "b": 12.902, "c": 23.539}, "sites": [["Y", "4c", 0, 0.4638, 0.25], ["Y", "8f", 0, 0.0903, 0.6106], ["Y", "8f", 0, 0.1925, 0.1782], ["Y", "8f", 0, 0.3622, 0.5365], ["Pt", "4c", 0, 0.8011, 0.25], ["S", "4a", 0, 0, 0], ["S", "8f", 0, 0.2753, 0.0707], ["S", "8f", 0, 0.4503, 0.641]], "relaxed_in": "r²SCAN", "before_relaxation": {"source": "a calculated one from the Alexandria database", "space_group": "Cmcm", "cell": {"a": 3.883, "b": 12.912, "c": 23.55}, "sites": [["Y", "4c", 0, 0.463, 0.25], ["Y", "8f", 0, 0.0896, 0.6094], ["Y", "8f", 0, 0.1925, 0.1774], ["Y", "8f", 0, 0.3624, 0.5365], ["Pt", "4c", 0, 0.801, 0.25], ["S", "4a", 0, 0, 0], ["S", "8f", 0, 0.2751, 0.0706], ["S", "8f", 0, 0.4505, 0.6417]]}}, "notes_on_the_results": {"notes": ["Through its 2 to 6 S, each Y shares edges with 0 to 12 Y, and corners with 6 to 10 Y (Y–S–Y 86 to 180°). That count leaves out Pt.", "The relaxed crystal is itself among the listed phases, one from Alexandria.", "No lower state came from starting with parallel or opposed spins."]}, "run_times": {"relaxation_and_ground_state": ["The learned potential PET-MAD, first guess at the structure, which DFT may not use (26 atoms): 14 s on 4 vCPUs (Intel Xeon).", "r²SCAN single point, 2 runs (26 atoms): 50 s (20 k-points, spin-polarised) and 55 s (54 k-points, light settings) on 4 vCPUs.", "r²SCAN single point, 11 runs: from 9 s (26 atoms, 80 k-points, light settings) to 94 s (52 atoms, 40 k-points, spin-polarised, light settings) on 16 vCPUs, summing to 8.3 min.", "r²SCAN relaxation (26 atoms, 80 k-points, 5 steps): 27 s on 16 vCPUs (AMD EPYC).", "r²SCAN single point with band energies (26 atoms, 80 k-points, bands at 90 k-points): 26 s on 16 vCPUs (AMD EPYC).", "r²SCAN single point with density of states (26 atoms, 54 k-points, 432-point k-mesh for the density of states): 33 s on 16 vCPUs (AMD EPYC).", "r²SCAN+SOC single point with density of states (26 atoms, 54 k-points, 432-point k-mesh for the density of states): 2.6 min on 16 vCPUs (Intel Xeon).", "Together these used 3.4 vCPU-hours."]}}